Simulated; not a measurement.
{"formula": "Cu2(AsO4)Cl", "space_group": "P2_1/m", "property": "surface energy and band edges", "of": {"face": "(0 1 0)", "termination": "half a plane of Cu, with O at 0.30 Å beneath it as cut"}, "method": {"name": "r²SCAN on a slab, with HSE06 for the band edges that are marked so", "program": "dft"}, "notes": ["The cut leaves half of one plane on each side, and a face that ends in a whole plane can have very different values.", "The cut breaks 11.9 Cu–O (1.93 to 2.39 Å) and 3.0 Cu–Cl (2.38 Å) bonds per nm², for the two new faces together.", "The slab is bare and stoichiometric. A learned potential (PET-OMat) chose its cut and starting positions, from which r²SCAN relaxed it, with its middle held.", "The remaining notes are on the crystal's structure and ground state.", "r²SCAN can choose the wrong magnetic order, or give one to a crystal that really has none."], "caution": "Some of these results are doubtful; see the notes after them.", "structure": {"cell": {"a": 5.259, "b": 6.696, "c": 6.388, "beta": 93.31}, "sites": [["Cu", "2a", 0, 0, 0], ["Cu", "2e", 0.3846, 0.25, 0.2427], ["As", "2e", 0.5369, 0.25, 0.7577], ["O", "2e", 0.3125, 0.25, 0.941], ["O", "2e", 0.3637, 0.25, 0.5335], ["O", "4f", 0.2695, 0.5453, 0.2139], ["Cl", "2e", 0.8484, 0.25, 0.2263]], "relaxed_in": "r²SCAN", "starting_structure": "a calculated one from the Materials Project", "slab": {"atoms": 96, "thickness_A": 20.1, "surface_cell": {"a": 5.26, "b": 12.78, "gamma": 86.7}}}, "values": {"surface_energy_J_per_m2": null, "ionisation_energy_eV": null, "electron_affinity_eV": null}, "ground_state": {"method": "r²SCAN", "program": "dft", "energy_above_hull_meV_per_atom": 34, "magnetic_order": "antiferromagnetic"}, "notes_on_the_results": {"notes": ["The slab, or the cell that it's set against, may not have kept the crystal's state of spins and orbitals, since the slab has under a quarter of that cell's gap. So its figures are unreliable, and none is given as a value.", "The remaining notes are on the crystal's structure and ground state.", "Without a U, the gap in r²SCAN of a compound with moments on an open d shell can be several times too narrow."], "on_the_method": {"known_error": "None applies, since it gives no value."}}, "run_times": {"this_property": ["The learned potential PET-OMat, first guess at the structure, which DFT may not use (32 atoms): 12 s on 4 vCPUs (AMD EPYC).", "The learned potential PET-OMat, screening and relaxations of candidate slabs, 4 runs: from 1.8 min (at most 96 atoms, 1 face) to 12 min (at most 190 atoms, 5 faces) on 16 vCPUs, summing to 26 min.", "r²SCAN relaxation in a fixed cell, 10 runs (spin-polarised, cell with vacuum): from 95 s (64 atoms, 8 k-points, 5 steps) to 28 min (160 atoms, 10 k-points, 11 steps) on 16 vCPUs, summing to 77 min.", "r²SCAN single point, 19 runs (spin-polarised): from 22 s (32 atoms, 105 k-points) to 15 min (96 atoms, 55 k-points, cell with vacuum) on 16 vCPUs (AMD EPYC), summing to 82 min.", "HSE06 single point with band energies (32 atoms, 16 k-points, bands at 4 k-points, spin-polarised): 69 s on 16 vCPUs (AMD EPYC).", "r²SCAN single point with band energies, 5 runs (spin-polarised): from 9 s (32 atoms, 16 k-points, bands at 1 k-point) to 19 min (96 atoms, 55 k-points, bands at 22 k-points, cell with vacuum) on 16 vCPUs (AMD EPYC), summing to 40 min.", "HSE06 single point, 4 runs (spin-polarised, cell with vacuum): from 11 min (64 atoms, 6 k-points) to 17 min (96 atoms, 4 k-points) on 16 vCPUs (AMD EPYC), summing to 54 min.", "Together these used 75 vCPU-hours.", "These runs were for 5 cuts of its faces together."]}}